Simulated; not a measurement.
{"formula": "PtSnO4", "space_group": "I4_1md", "property": "surface energy and band edges", "of": {"face": "(2 1 1)", "terminations": ["O, with Pt at 0.15 Å, O at 0.29 Å, O at 0.45 Å and Pt at 0.82 Å beneath it as cut", "O, with Sn at 0.35 Å, O at 0.69 Å, O at 0.85 Å and Sn at 1.01 Å beneath it as cut"]}, "method": {"name": "r²SCAN on a slab", "program": "dft"}, "notes": ["The cut parts a slightly buckled plane of atoms, and a face that ends in the whole plane can have very different values.", "The cut breaks 9.7 Sn–O (2.03 to 2.07 Å) and 5.8 Pt–O (2.02 to 2.04 Å) bonds per nm², for the two new faces together.", "The slab's two sides differ, so its energy and stress are their means, and any pair of numbers is in the order of the terminations.", "The slab is bare and stoichiometric. A learned potential (PET-OMat) chose its cut.", "The values leave out spin–orbit coupling.", "The remaining notes are on the crystal's structure and ground state.", "In our tests on compounds of Rh, Ir, Pd, Pt or Au with oxygen or a halogen, the gap in r²SCAN was typically 30 to 50% narrower than HSE06's, which may itself be too wide."], "caution": "Some of these results are doubtful; see the notes after them.", "values": {"mean_surface_energy_J_per_m2": null, "ionisation_energy_eV": null, "electron_affinity_eV": null}, "structure": {"cell": {"a": 6.564, "c": 6.4}, "sites": [["Pt", "4a", 0, 0, 0], ["Sn", "4a", 0, 0, 0.4945], ["O", "8b", 0, 0.3073, 0.0001], ["O", "8b", 0, 0.309, 0.4929]], "relaxed_in": "r²SCAN", "starting_structure": "a calculated one, made by putting other elements into a structure from the Materials Project or the Crystallography Open Database and relaxing it with the learned potential PET-OMat", "slab": {"atoms": 72, "thickness_A": 16.0, "surface_cell": {"a": 5.64, "b": 9.17, "gamma": 91.2}}}, "ground_state": {"method": "r²SCAN", "program": "dft", "energy_above_hull_meV_per_atom": 18, "magnetic_order": "none"}, "notes_on_the_results": {"notes": ["As cut, the slab has an electric field inside, from a polar cut or from charge that passes between its sides, and it wasn't relaxed. Another termination of this face needn't have one. Such a field tilts a slab's levels, and makes its energy depend on its thickness. So its figures are unreliable, and none is given as a value."], "on_the_method": {"known_error": "None applies, since it gives no value."}}, "run_times": {"this_property": ["The learned potential PET-OMat, first guess at the structure, which DFT may not use (12 atoms): 11 s on 4 vCPUs (AMD EPYC).", "The learned potential PET-OMat, screening and relaxations of candidate slabs, 4 runs (at most 128 atoms): from 80 s (1 face) to 6.6 min (13 faces) on 16 vCPUs, summing to 13 min.", "r²SCAN relaxation in a fixed cell, 8 runs (cell with vacuum): from 21 s (48 atoms, 9 k-points, 6 steps) to 6.3 min (72 atoms, 28 k-points, 13 steps) on 16 vCPUs, summing to 14 min.", "r²SCAN single point, 20 runs: from 20 s (60 atoms, 16 k-points, cell with vacuum) to 7.5 min (120 atoms, 50 k-points, cell with vacuum) on 16 vCPUs, summing to 38 min.", "r²SCAN single point, 5 runs: from 9 s (12 atoms, 200 k-points) to 34 s (24 atoms, 48 k-points) on 4 vCPUs, summing to 1.8 min.", "r²SCAN single point with band energies, 3 runs (cell with vacuum): from 84 s (60 atoms, 25 k-points, bands at 38 k-points) to 7.1 min (72 atoms, 60 k-points, bands at 22 k-points) on 16 vCPUs (Intel Xeon), summing to 10 min.", "r²SCAN single point with band energies, 2 runs (12 atoms, bands at 1 k-point): 6 s (4×4×4 k-mesh) and 7 s (5×5×5 k-mesh) on 4 vCPUs (Intel Xeon).", "HSE06 single point with band energies (12 atoms, 5×5×5 k-mesh, bands at 4 k-points): 30 s on 16 vCPUs (Intel Xeon).", "HSE06 single point, 3 runs (cell with vacuum): from 42 s (36 atoms, 9 k-points) to 3.6 min (48 atoms, 16 k-points) on 16 vCPUs (Intel Xeon), summing to 7.6 min.", "Together these used 22 vCPU-hours.", "These runs were for 6 cuts of its faces together."]}}